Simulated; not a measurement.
{"formula": "Ba5Ru2O10", "space_group": "C222_1", "property": "electronic permittivity and Born charges", "method": {"name": "HSE06 perturbation theory, with the ions held, on the structure from r²SCAN, in its magnetic order and averaged over that order's domains", "program": "dft", "known_error": "In our tests of HSE06 on 15 magnetic insulators, beside four in which it gave no value or didn't finish, the electronic permittivity was typically 6% from the measured one, and no crystal's mean error was much over 10%, except in two compounds of Eu, whose values were 20 and 51% too high, but no tested crystal had a moment on a 4d or 5d metal."}, "notes": ["The indices and the reflectance, at normal incidence, hold well below the gap and above the vibrations, and the polarisability is by Clausius and Mossotti's relation. A single permittivity is a mean over directions, and the single index and the reflectance follow from the mean electronic permittivity. The principal indices are listed lowest first, and the birefringence is their spread.", "Tensors have x along a and y in the plane of a and b, and a Born tensor is that of the atom at its site's listed position, with a row for each direction of the field. An element's sites are numbered in the structure's order.", "The structure's stability wasn't tested in HSE06.", "The remaining notes are on the crystal's structure and ground state.", "r²SCAN can choose the wrong magnetic order, or give one to a crystal that really has none."], "caution": "Some of these results are doubtful; see the notes after them.", "values": {"electronic_permittivity": 4.54, "refractive_index": 2.13, "principal_refractive_indices": [2.08, 2.087, 2.223], "birefringence": 0.143, "reflectance_below_the_gap": 0.13, "electronic_polarisability_Å3_per_formula_unit": 35.8, "electronic_permittivity_tensor": [[4.36, 0, 0], [0, 4.33, 0], [0, 0, 4.94]], "born_charges_e": [{"site": "Ba1", "mean": 2.67, "tensor": [[3.11, 0, 0.05], [0, 3.12, 0], [0.01, 0, 1.78]]}, {"site": "Ba2", "mean": 2.77, "tensor": [[2.79, -0.02, -0.28], [-0.01, 2.68, 0], [-0.31, -0.01, 2.84]]}, {"site": "Ba3", "mean": 3.27, "tensor": [[2.68, -0.25, -0.18], [-0.25, 2.72, -0.03], [0.05, -0.06, 4.4]]}, {"site": "Ru", "mean": 4.6, "tensor": [[4.17, 0.06, 0.07], [0.06, 4.18, 0.03], [0.19, -0.01, 5.46]]}, {"site": "O1", "mean": -2.79, "tensor": [[-2.42, 0, 0], [0, -2.21, 0.02], [0, -0.08, -3.74]]}, {"site": "O2", "mean": -2.22, "tensor": [[-1.3, 0, 0.04], [0, -2.71, 0], [0.05, 0, -2.65]]}, {"site": "O3", "mean": -2.4, "tensor": [[-1.42, 0.02, 0.08], [0.12, -3.24, 1.21], [-0.03, 1.14, -2.54]]}, {"site": "O4", "mean": -2.23, "tensor": [[-2.37, 0.61, 0.02], [0.61, -1.64, -0.03], [-0.05, 0.01, -2.67]]}, {"site": "O5", "mean": -2.36, "tensor": [[-2.67, -0.78, 1.06], [-0.76, -1.87, 0.56], [0.86, 0.5, -2.55]]}, {"site": "O6", "mean": -2.47, "tensor": [[-2.88, -0.83, -1.13], [-0.88, -1.92, -0.72], [-1.09, -0.65, -2.62]]}]}, "structure": {"cell": {"a": 5.976, "b": 10.368, "c": 17.887}, "sites": [["Ba", "4b", 0, 0.1651, 0.25], ["Ba", "8c", 0.0038, 0.4985, 0.1346], ["Ba", "8c", 0.0288, 0.1625, 0.4851], ["Ru", "8c", 0.0028, 0.168, 0.8262], ["O", "4a", 0.6194, 0, 0], ["O", "4b", 0, 0.6843, 0.25], ["O", "8c", 0.0171, 0.0131, 0.8817], ["O", "8c", 0.2216, 0.095, 0.748], ["O", "8c", 0.2242, 0.2465, 0.6156], ["O", "8c", 0.2386, 0.2429, 0.8817]], "relaxed_in": "r²SCAN", "starting_structure": "a guess, made by putting other elements into another crystal's structure, and relaxing or resizing it with learned potentials"}, "ground_state": {"method": "r²SCAN", "program": "dft", "energy_above_hull_meV_per_atom": 0, "magnetic_order": "antiferromagnetic"}, "notes_on_the_results": {"notes": ["Where the gap without exact exchange is narrow or closed, as it is here, HSE06's electronic permittivity can be far off.", "The remaining notes are on the crystal's structure and ground state.", "The crystal's relaxation began in space group Cmc2_1 with 34 atoms in the primitive cell, and didn't keep that symmetry.", "Without a U, the gap in r²SCAN of a compound with moments on an open d shell can be several times too narrow.", "The ground state leaves out spin–orbit coupling, which is strong on Ru, and can change or remove the moments, and with them the order and any gap."]}, "run_times": {"this_property": ["HSE06 single point (68 atoms, 8 k-points, spin-polarised): 5.5 min on 16 vCPUs (Intel Xeon).", "HSE06 DFPT permittivity and Born charges with their ground state (68 atoms, 8 k-points, further k-points of its own for the field's response, spin-polarised): 35 min on 32 vCPUs (Intel Xeon).", "Together these used 20 vCPU-hours."]}}